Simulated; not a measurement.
{"formula": "LiSbF6", "space_group": "R-3", "property": "spin–orbit splittings at the band edges", "method": {"name": "r²SCAN with spin–orbit coupling", "program": "dft", "known_error": "In our tests on 11 semiconductors with no atom heavier than tellurium, r²SCAN's split-off energies were typically 5% under the measured ones (in Carrier and Wei, arXiv:cond-mat/0403409), while its gaps are usually too narrow, and its spin splittings have had only one test against measurement (Sakano et al., arXiv:1205.3005)."}, "notes": ["The bands, and so the gap, were made self-consistent with spin–orbit coupling, with no atom moved.", "The crystal has an inversion, which with time reversal keeps every level twofold, so no band's spins are split.", "The remaining notes are on the crystal's structure and ground state.", "The gap of a halide in r²SCAN is typically 25 to 35% too narrow, by our tests."], "caution": "The crystal's structure or ground state is in some doubt; see the notes after the results.", "structure": {"cell": {"a": 5.09, "c": 13.609}, "sites": [["Li", "3a", 0, 0, 0], ["Sb", "3b", 0, 0, 0.5], ["F", "18f", 0.0113, 0.3856, 0.2471]], "relaxed_in": "r²SCAN", "starting_structure": "a calculated one from the Materials Project"}, "values": {"r²SCAN_gap_without_the_coupling_eV": 6.25, "r²SCAN_gap_with_the_coupling_eV": 6.25, "valence_top_at": "Γ", "conduction_bottom_at": "Γ", "valence_spin_splitting_meV": 0, "valence_spin_splitting_coefficient_α_eV_Å": 0, "conduction_spin_splitting_meV": 0, "conduction_spin_splitting_coefficient_α_eV_Å": 0}, "ground_state": {"method": "r²SCAN", "program": "dft", "energy_above_hull_meV_per_atom": 0, "magnetic_order": "none"}, "notes_on_the_results": {"notes": ["Without the coupling, neither edge is a threefold level that lies clear of the other bands, so no split-off energy is given.", "The remaining notes are on the crystal's structure and ground state.", "Learned potentials relaxed some other structures of this formula and put them higher, and DFT didn't calculate them, so one may still be lower."]}, "run_times": {"this_property": ["r²SCAN+SOC single point with band energies (8 atoms, 98 k-points, with a search for the band edges over many further k-points): 5 s on 16 vCPUs (AMD EPYC)."]}}